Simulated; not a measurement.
{"formula": "Er4I5", "space_group": "C2/m", "property": "relaxed structure and formation energy", "method": {"name": "r²SCAN+rVV10", "program": "our DFT code", "known_error": "On compounds with a large volume per atom in our tests, it missed measured formation enthalpies by 0.06 eV per atom and volumes by 1.7% on average. Its competing phases and elements may have used one too. Put on one zero, their energies agreed within 0.13 meV per atom in nine of ten, but about one magnetic run in fifty ended in another state."}, "notes": ["DFT took every step of the relaxation. No distortion of lower symmetry was looked for, except any that an order of spins or orbitals brings, so the crystal may be unstable against one.", "The values with spin–orbit coupling rest on a further run, with no atom moved and the spins started along c. All the others leave it out. In our tests on six compounds, our DFT code and VASP differed by 0.01 eV per atom on average in the coupling's effect on the formation energy. The coupling's change in the states at the Fermi level is from a coarse mesh of k-points, which in our tests left it up to 0.06 per eV per atom off.", "The hull is built from a list of measured and predicted phases of these elements, in the same method. Most of those were relaxed by a learned potential and then loosely by DFT, which in a few left the potential's cell as it was.", "The states at the Fermi level are averaged over about 0.1 eV.", "A label such as Er1 counts that element's sites, in the structure's order.", "Er is calculated as trivalent, with its 4f electrons held in the core, so their moment and levels are left out. Its PAW file is pslibrary's, regenerated with an added f projector that was set by agreement with VASP.", "Holding 4f in the core leaves false steps in formation energy from one lanthanide to the next. The energy above the hull mostly cancels these steps. A frozen 4f shell overstates the lanthanides' contraction. In our r²SCAN tests against measured cells, insulators' volumes were typically 2% too large with Pr or Nd and 1 to 2% too small with Dy to Tm, against 0.5% too large with Y, La or Lu.", "Without a U, r²SCAN+rVV10 can turn an insulating oxide or halide with moments into a metal.", "Its values with spin–orbit coupling are our DFT code's without it, plus the changes that VASP finds in r²SCAN, since our DFT code can't add it with our PAW files that hold 4f electrons in the core.", "r²SCAN+rVV10 can give a metal moments that are too large, or that the real one lacks, and can choose the wrong order."], "caution": "Some of these results are doubtful; see the notes after them.", "values": {"formation_energy_eV_per_atom": -1.127, "energy_above_hull_meV_per_atom": 62, "band_gap_eV": 0.0, "states_at_fermi_level_per_eV_per_atom": 0.29, "unenhanced_sommerfeld_coefficient_mJ_per_K2_per_mol_of_atoms": 0.68, "density_g_per_cm3": 7.28, "volume_Å3_per_atom": 33.06, "magnetic_order_without_4f_moments": "antiferromagnetic", "kind_of_order_is_decided_in_this_method": false, "net_moment_without_4f_moments_μB_per_formula_unit": 0.0, "formation_energy_with_spin_orbit_eV_per_atom": -1.11, "band_gap_with_spin_orbit_eV": 0.0, "states_at_fermi_level_with_spin_orbit_per_eV_per_atom": 0.29, "dimensions_of_bonding": 3, "is_polar": false, "nearest_neighbours_Å": {"Er–I": 3.06}, "neighbours": {"Er1": "5 I (2 at 3.06, 2 at 3.08 and 1 at 3.39 Å) and 4 Er (2 at 3.48 and 2 at 3.57 Å)", "Er2": "4 I (1 at 3.08, 1 at 3.16 and 2 at 3.22 Å) and 7 Er at 3.38 to 3.91 Å", "I1": "4 Er at 3.22 Å", "I2": "4 Er (2 at 3.08, 1 at 3.16 and 1 at 3.39 Å)", "I3": "3 Er (2 at 3.06 and 1 at 3.08 Å)"}, "lowest_mixture_of_other_formulas": [{"formula": "ErI2", "space_group": "R3m", "share_of_atoms": 0.833, "formation_energy_eV_per_atom": -1.427, "structure_is_from": "Alexandria"}, {"formula": "Er", "share_of_atoms": 0.167}], "energy_above_that_mixture_meV_per_atom": 62, "lower_form_from_a_second_start": {"space_group": "C2/m", "cell": {"a": 18.574, "b": 3.955, "c": 9.346, "beta": 105.75}, "sites": [["Er", "4i", 0.0946, 0, 0.5467], ["Er", "4i", 0.5042, 0, 0.7429], ["I", "2a", 0, 0, 0], ["I", "4i", 0.3364, 0, 0.6411], ["I", "4i", 0.3284, 0, 0.1944]]}}, "measured": ["Measured: volume 34.12 Å³/atom (diffraction)."], "structure": {"cell": {"a": 18.385, "b": 3.911, "c": 8.506, "beta": 103.34}, "sites": [["Er", "4i", 0.134, 0, 0.5646], ["Er", "4i", 0.4972, 0, 0.6974], ["I", "2a", 0, 0, 0], ["I", "4i", 0.3233, 0, 0.6785], ["I", "4i", 0.3337, 0, 0.1514]], "relaxed_in": "r²SCAN+rVV10", "before_relaxation": {"source": "a calculated one from the Materials Project", "space_group": "C2/m", "cell": {"a": 18.515, "b": 3.933, "c": 8.753, "beta": 103.67}, "sites": [["Er", "4i", 0.1335, 0, 0.5675], ["Er", "4i", 0.4996, 0, 0.6961], ["I", "2a", 0, 0, 0], ["I", "4i", 0.3254, 0, 0.6752], ["I", "4i", 0.3321, 0, 0.1535]]}}, "notes_on_the_results": {"notes": ["A second start reached a lower form with another magnetic state, so the kind of order isn't decided.", "Its only moments lie outside the 4f shells of Er. The real crystal's order would be set by the 4f moments, which are left out.", "Started from a learned potential's guess instead, DFT relaxes the crystal into another form, with space group C2/m and 36.71 Å³ per atom, which is 10 meV per atom lower. That form has no moments.", "Neighbours in that form: Er1 has 4 I (2 at 3.14 and 2 at 3.15 Å) and 5 Er (1 at 3.38, 2 at 3.43 and 2 at 3.45 Å). Er2 has 4 I (2 at 3.00 and 2 at 3.13 Å) and 4 Er (2 at 3.43 and 2 at 3.45 Å). I1 has 4 Er at 3.13 Å. I2 has 3 Er (1 at 3.00 and 2 at 3.14 Å). I3 has 3 Er (1 at 3.00 and 2 at 3.15 Å).", "In that form the strongest bonds, judged by their lengths, form layers, and the shortest contact between those is I–I at 4.07 Å.", "The other values and the later notes are of the crystal, and not of that form.", "The formation energy is relative to hcp Er (taken without spin, though weak 5d moments would lower it by about 20 meV per atom) and solid I₂.", "Another structure of this formula, one from the Materials Project in space group C2/m too but 10% larger in volume, lies 10 meV per atom below the crystal. That structure has a formation energy of −1.137 eV per atom and 36.4 Å³ per atom, and is listed with 9 atoms in its primitive cell. On its own mesh of k-points, that structure's gap is zero in r²SCAN+rVV10 (a full calculation may find another magnetic order, and a gap that differs by about 1 eV).", "The magnetic order is undecided, since the lowest states are too close to rank with confidence.", "It has no gap, as the valence and conduction bands overlap, by at least 0.56 eV.", "In VASP's r²SCAN it has no gap with spin–orbit coupling, as the valence and conduction bands overlap by at least 0.57 eV. Without it there is none, as they overlap by at least 0.56 eV. The two overlaps come from different k-points, so a change in them needn't all be the coupling's."]}, "run_times": {"relaxation_and_ground_state": ["Our DFT code, r²SCAN+rVV10 single point (9 atoms, 24 k-points, spin-polarised): 66 s on 4 vCPUs (AMD EPYC).", "Our DFT code, r²SCAN+rVV10 single point, 2 runs (spin-polarised, light settings): 88 s (18 atoms, 40 k-points) and 93 s (9 atoms, 80 k-points) on 16 vCPUs (AMD EPYC).", "Our DFT code, r²SCAN+rVV10 relaxation, 7 runs: from 18 s (9 atoms, 120 k-points, 7 steps) to 59 s (18 atoms, 80 k-points, spin-polarised, 5 steps) on 16 vCPUs (AMD EPYC), summing to 3.8 min.", "Our DFT code, r²SCAN+rVV10 single point, 10 runs (9 atoms): from 12 s (60 k-points, light settings) to 57 s (60 k-points, spin-polarised, light settings) on 4 vCPUs (AMD EPYC), summing to 4.5 min.", "Our DFT code, r²SCAN+rVV10 single point, 18 runs (spin-polarised): from 10 s (18 atoms, 30 k-points, light settings) to 1.7 min (18 atoms, 196 k-points) on 16 vCPUs (AMD EPYC), summing to 11 min.", "Our DFT code, r²SCAN+rVV10 relaxation (9 atoms, 360 k-points, spin-polarised, 4 steps): 14 min on 16 vCPUs (AMD EPYC).", "Our DFT code, r²SCAN+rVV10 single point with band energies, 2 runs (18 atoms, 196 k-points, spin-polarised): 65 s (bands at 15 k-points) and 1.8 min (bands at 131 k-points) on 16 vCPUs (AMD EPYC)."]}}